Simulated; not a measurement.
{"formula": "MnO2", "space_group": "R-3m", "property": "magnetic ground state among collinear orders", "method": {"name": "r²SCAN+U+rVV10 (U = 1.7 eV on Mn)", "program": "dft", "known_error": "On oxides and halides with a U in our tests, it told rightly whether a magnet has a net moment or is an antiferromagnet in 158 of 184, missed measured ordered moments by 0.3 μB on average, and gave an order to 10 of 11 that really have none. Its competing phases and elements may have used any of our builds. Put on one zero, their energies agreed within 0.13 meV per atom in nine of ten, but about one magnetic run in fifty ended in another state."}, "notes": ["The moments are spins alone, and a site's is that within a sphere whose radius is about 0.4 of its atom's shortest bond.", "In our tests on oxides, the gap in r²SCAN with a U missed measured ones by 0.5 eV on average, and was about as often too wide as too narrow."], "caution": "Some of these results are doubtful; see the notes after them.", "structure": {"cell": {"a": 2.858, "c": 14.64}, "sites": [["Mn", "3a", 0, 0, 0], ["O", "6c", 0, 0, 0.3982]], "relaxed_in": "r²SCAN+U+rVV10 (U = 1.7 eV on Mn)", "starting_structure": "a calculated one from the Alexandria database"}, "values": {"magnetic_order": "ferromagnetic", "kind_of_order_is_decided_in_this_method": false, "net_moment_μB_per_formula_unit": 3.0, "magnetisation_T": 1.01, "site_moments_μB": {"Mn": 2.7, "O": -0.04}, "list_of_orders": [{"order": "parallel spins", "energy_meV_per_magnetic_atom": 0}, {"order": "spins opposed in none of the Mn–Mn pairs at 2.86 Å, none at 4.95 Å and all at 5.15 Å", "energy_meV_per_magnetic_atom": 0.3}, {"order": "spins opposed in 1/3 of the Mn–Mn pairs at 2.86 Å, 2/3 at 4.95 Å and 1/6 at 5.15 Å", "energy_meV_per_magnetic_atom": 10.1}, {"order": "spins opposed in 2/3 of the Mn–Mn pairs at 2.86 Å, 1/3 at 4.95 Å and 1/3 at 5.15 Å", "energy_meV_per_magnetic_atom": 23}]}, "measured": ["Measured on MnO2 (P42/mnm): ordered moment 2.34 μB (for Mn).", "Measured on MnO2 (rutile, P42/mnm): ordered moment 2.34 μB (for Mn, neutron scattering)."], "ground_state": {"method": "r²SCAN+U+rVV10", "program": "dft", "energy_above_hull_meV_per_atom": 91}, "notes_on_the_results": {"notes": ["By their coarse meshes of k-points, the list's energies can be several meV off.", "The crystal lies 91 meV per atom above another structure of this formula, a measured one (COD 1514234) in space group P4_2/mnm.", "The magnetic order is undecided, since the lowest states are too close to rank with confidence. One of them has opposed spins and no net moment, and the values are for another.", "This is the lowest state found from 12 collinear starts. The list's distances and energies, per Mn, are from rougher runs with fewer k-points, on the structure relaxed from parallel spins. With the two compared states relaxed and with the full k-points, the best other state lies 0.3 meV per Mn higher. The gap depends on the order: in r²SCAN+U+rVV10 and on the same k-points, another state, with opposed spins and no net moment, has a gap that is 0.22 eV wider. The list leaves out further states, from +23 up."]}}